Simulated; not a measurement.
{"formula": "NiMn2I6", "space_group": "C2/m", "property": "relaxed structure and formation energy", "method": {"name": "r²SCAN+U+rVV10 (U = 2.4 eV on Ni and 1.7 eV on Mn)", "program": "our DFT code", "known_error": "On oxides and halides with a U in our tests, it missed measured formation enthalpies by 0.03 eV per atom and volumes by 2% on average. Its competing phases and elements may have used any of our builds. Put on one zero, their energies agreed within 0.13 meV per atom in nine of ten, but about one magnetic run in fifty ended in another state."}, "notes": ["A learned potential took the relaxation's first steps, and DFT finished it. No distortion of lower symmetry was looked for, except any that an order of spins or orbitals brings, so the crystal may be unstable against one.", "The values with spin–orbit coupling rest on a further run, with no atom moved and the spins started along c. All the others leave it out. In our tests on six compounds, our DFT code and VASP differed by 0.01 eV per atom on average in the coupling's effect on the formation energy.", "The hull is built from a list of measured and predicted phases of these elements, in the same method. Most of those were relaxed by a learned potential and then loosely by DFT, which in a few left the potential's cell as it was.", "The energies of the metals with a U, and of O₂, F₂ and Cl₂, each have a shift that is fitted to measured formation enthalpies.", "A label such as I1 counts that element's sites, in the structure's order.", "The formation energy is relative to Ni's fitted energy, Mn's fitted energy and solid I₂.", "Our list of phases has no other structure of this formula, so none was compared.", "In our tests on five chlorides and bromides, the gap in r²SCAN with a U was up to 1.5 eV too narrow.", "r²SCAN+U+rVV10 can choose the wrong magnetic order, or give one to a crystal that really has none."], "caution": "Some of these results are doubtful; see the notes after them.", "structure": {"cell": {"a": 17.928, "b": 4.071, "c": 8.326, "beta": 104.32}, "sites": [["Ni", "2a", 0, 0, 0], ["Mn", "4i", 0.3338, 0, 0.6685], ["I", "4i", 0.1609, 0, 0.0821], ["I", "4i", 0.1663, 0, 0.5804], ["I", "4i", 0.5001, 0, 0.77]], "relaxed_in": "r²SCAN+U+rVV10 (U = 2.4 eV on Ni and 1.7 eV on Mn)", "before_relaxation": {"source": "a calculated one from the Alexandria database", "space_group": "C2/m", "cell": {"a": 19.047, "b": 4.087, "c": 8.884, "beta": 109.57}, "sites": [["Ni", "2a", 0, 0, 0], ["Mn", "4i", 0.3344, 0, 0.667], ["I", "4i", 0.1539, 0, 0.0955], ["I", "4i", 0.1722, 0, 0.5694], ["I", "4i", 0.4954, 0, 0.7847]]}}, "values": {"formation_energy_eV_per_atom": -0.65, "energy_above_hull_meV_per_atom": 10, "band_gap_eV": 1.52, "gap_is_direct": false, "least_direct_gap_eV": 1.58, "density_g_per_cm3": 5.25, "volume_Å3_per_atom": 32.71, "magnetic_order": "ferrimagnetic", "kind_of_order_is_decided_in_this_method": false, "net_moment_μB_per_formula_unit": 8.0, "formation_energy_with_spin_orbit_eV_per_atom": -0.633, "band_gap_with_spin_orbit_eV": 1.43, "dimensions_of_bonding": 2, "is_polar": false, "nearest_neighbours_Å": {"Ni–I": 2.79, "Mn–I": 2.89}, "neighbours": {"Ni": "6 I at 2.79 Å [NiI₆ octahedron, angles 87 to 93°]", "Mn": "6 I (3 at 2.89, 2 at 2.90 and 1 at 2.91 Å) [MnI₆ octahedron]", "I1": "1 Ni at 2.79 Å and 2 Mn at 2.89 Å", "I2": "3 Mn (2 at 2.90 and 1 at 2.91 Å)", "I3": "2 Ni at 2.79 Å and 1 Mn at 2.89 Å"}, "lowest_mixture_of_other_formulas": [{"formula": "MnI2", "space_group": "P-3m1", "share_of_atoms": 0.667, "formation_energy_eV_per_atom": -0.848, "structure_is_from": "the Materials Project"}, {"formula": "NiI2", "space_group": "R-3m", "share_of_atoms": 0.333, "formation_energy_eV_per_atom": -0.283, "structure_is_from": "the Materials Project"}], "energy_above_that_mixture_meV_per_atom": 10}, "notes_on_the_results": {"notes": ["Through its 6 I, Ni shares edges with 2 Ni and 4 Mn. Through its 6 I, Mn shares edges with 2 Ni and 4 Mn.", "The strongest bonds, judged by their lengths, form layers, and the shortest contact between those is I–I at 4.20 Å.", "The magnetic order is undecided, since the lowest states are too close to rank with confidence.", "The gap depends on the order: in r²SCAN+U+rVV10 and on the same k-points, another state, with opposed spins and no net moment, has a gap that is 0.10 eV wider.", "Occupations of the d shells' natural orbitals, out of 1 for each spin, with U = 1.7 eV on Mn and 2.4 eV on Ni: Ni, majority 1.00 × 5 and minority 1.00 × 2, 0.99, 0.24 × 2; Mn, majority 1.00 × 5 and minority 0.12, 0.11, 0.02 × 3.", "The band gap is indirect, from the zone-boundary point k = (0, 0, 0.5) to a point near k = (0.08, 0.23, −0.47). Both edges of the gap belong to the majority spin. The least direct gap within one spin lies at the zone-boundary point k = (0, 0, 0.5). Here k is in the reciprocal axes of the conventional cell."]}, "run_times": {"relaxation_and_ground_state": ["The learned potential PET-OMat, first guess at the structure, which DFT may not use (9 atoms): 6 s on 4 vCPUs (AMD EPYC).", "Our DFT code, r²SCAN+U+rVV10 single point, 16 runs (spin-polarised): from 19 s (9 atoms, 24 k-points, light settings) to 44 s (18 atoms, 12 k-points, light settings) on 4 vCPUs (Intel Xeon), summing to 7.6 min.", "Our DFT code, r²SCAN+U+rVV10 single point, 13 runs (spin-polarised, light settings): from 4 s (9 atoms, 64 k-points) to 23 s (18 atoms, 18 k-points) on 16 vCPUs, summing to 2.4 min.", "Our DFT code, r²SCAN+U+rVV10 relaxation, 6 runs (spin-polarised): from 7 s (9 atoms, 36 k-points, 4 steps) to 39 s (18 atoms, 80 k-points, 4 steps) on 16 vCPUs, summing to 2.1 min.", "Our DFT code, r²SCAN+U+rVV10 single point with band energies, 3 runs (9 atoms, 160 k-points, spin-polarised): from 33 s (bands at 45 k-points) to 48 s (bands at 62 k-points) on 16 vCPUs (Intel Xeon), summing to 2.0 min.", "Our DFT code, r²SCAN+U+rVV10 single point with band energies (9 atoms, 24 k-points, bands at 17 k-points, spin-polarised): 23 s on 4 vCPUs (Intel Xeon).", "Our DFT code, r²SCAN+U+rVV10+SOC single point with band energies (9 atoms, 24 k-points, bands at 17 k-points): 12 s on 16 vCPUs (AMD EPYC).", "Together these used 2.3 vCPU-hours."]}}